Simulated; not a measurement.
{"formula": "K2UBr6", "space_group": "P-31m", "property": "orbital make-up of the electronic states", "method": {"name": "r²SCAN+rVV10, with Löwdin's projections of the states", "program": "our DFT code", "known_error": "In our tests on 61 crystals, our DFT code and VASP agreed within 0.05 eV on a centre and 1 point on a share nine times in ten, but another choice of orbitals often changes a share by 10 to 60% of itself, and typically moves a centre by 0.1 eV, or by 0.3 for an early metal's d and 0.7 for a metal's p."}, "notes": ["Our DFT code projects the states on free atoms' orbitals, made orthogonal by Löwdin's method, and our own script averages over energy, so counts and shares are approximate.", "A shell's centre is the mean energy of the middle 80% of its filled states, over all its element's atoms, and its marks are the means around their 10% and 90% points. Its count includes its share of the bonds, so a formally empty shell has one too.", "Energies are from the valence-band top, and states are counted down to −12 eV, or −17 for K 3p, U 6d and Br 4p. A shell may have gaps between its marks, so its centre is a mean and needn't be a level. Weight in a distant band can pull a mark far out, and the centre too.", "In reality the 5f states of U are much changed by spin–orbit coupling and by correlation, which are left out, so their figures are only a rough guide.", "The shares of the highest filled and the lowest empty state are means over any states that are degenerate with them. Those within 0.3 eV can differ, since a flatter band nearby can outweigh that state.", "The rest of the states lies in shells that aren't named, such as most elements' outer s, or in no orbital, as between the atoms. Most metals' empty p shells aren't projected on, so their neighbours' counts and shares take in part of that weight.", "The d shell of U is wide enough to take in part of the neighbours' states, so its weight in the filled states can be too high.", "These states are calculated without spin–orbit coupling, which would split Br 4p, and could mix or swap the make-up of the band edges.", "The remaining notes are on the crystal's structure and ground state.", "A partly filled 5f shell has several states in r²SCAN, and a calculation can end in one that is up to 0.1 eV per atom above the lowest, with another gap and another ranking of the magnetic orders.", "The ground state's moments on uranium are the spins alone, without the orbital moments that spin–orbit coupling brings. The real moments on uranium, and their order, may be quite different, or they may vanish.", "r²SCAN puts the filled 5f levels of uranium too high and the empty ones too low, so the real gap may be much wider than r²SCAN's, as it was by 1.5 to 2 eV in our tests of three dioxides.", "The ground state's two gaps alone don't show whether spin–orbit coupling has inverted the bands.", "With spin–orbit coupling a gap in r²SCAN+rVV10 is usually too narrow, unless the bands are inverted, so it needn't be nearer the real one than the gap without.", "r²SCAN+rVV10 can choose the wrong magnetic order, or give one to a crystal that really has none."], "caution": "The crystal's structure or ground state is in some doubt; see the notes after the results.", "values": {"filled_shells": {"K 3p": {"electrons_per_atom": 6.0, "centre_eV": -13.13, "lower_mark_eV": -13.3, "upper_mark_eV": -13.1}, "U 6d": {"electrons_per_atom": 2.2, "centre_eV": null, "lower_mark_eV": null, "upper_mark_eV": -2.7}, "U 5f": {"electrons_per_atom": 2.8, "centre_eV": -0.79, "lower_mark_eV": -2.4, "upper_mark_eV": 0.0}, "Br 4p": {"electrons_per_atom": 5.4, "centre_eV": -2.46, "lower_mark_eV": -3.4, "upper_mark_eV": -1.7}}, "shares_within_0.3_eV_of_the_valence_band_top_percent": {"U 5f": 89, "Br 4p": 11, "the rest": 1}, "shares_within_0.3_eV_of_the_conduction_band_bottom_percent": {"U 5f": 84, "Br 4p": 14, "the rest": 2}, "shares_of_the_highest_filled_state_percent": {"U 5f": 86, "Br 4p": 13}, "shares_of_the_lowest_empty_state_percent": {"U 5f": 87, "Br 4p": 10, "the rest": 3}, "other_spins_edge_below_the_valence_band_top_eV": 1.57, "other_spins_edge_above_the_conduction_band_bottom_eV": 0.88, "top_and_bottom_have_opposite_spins": false}, "structure": {"cell": {"a": 7.924, "c": 6.39}, "sites": [["K", "2c", "1/3", "2/3", 0], ["U", "1a", 0, 0, 0], ["Br", "6k", 0.2883, 0, 0.2508]], "relaxed_in": "r²SCAN+rVV10", "starting_structure": "a calculated one, made by putting other elements into a structure from the Materials Project or the Crystallography Open Database and relaxing it with the learned potential PET-OMat"}, "ground_state": {"method": "r²SCAN+rVV10", "program": "our DFT code", "energy_above_hull_meV_per_atom": 49, "magnetic_order": "ferromagnetic", "kind_of_order_is_decided_in_this_method": false}, "notes_on_the_results": {"notes": ["Part of U 6d lies far down, among the s bands, which pull its lower mark down to −14.7 eV, and can pull its centre too, which comes out at −4.79 eV, so neither is given as a value.", "The highest energy at which K 3p holds most of the states is −13.06 eV, and the next band begins 9.25 eV above that.", "The remaining notes are on the crystal's structure and ground state.", "The crystal lies 49 meV per atom above another structure of this formula, one from Alexandria in space group P2_1/c.", "The magnetic order is undecided, since the lowest states are too close to rank with confidence.", "The gap depends on the order: in r²SCAN+rVV10 and on the same k-points, another state, with opposed spins and no net moment, has a gap that is 0.06 eV wider."]}, "run_times": {"this_property": ["Our DFT code, r²SCAN+rVV10 single point with density of states (9 atoms, 4×4×4 k-mesh, 576-point k-mesh for the density of states, spin-polarised): 26 s on 16 vCPUs (Intel Xeon)."]}}